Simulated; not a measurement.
{"formula": "V3Ge", "space_group": "Pm-3n", "property": "relaxed structure and ground state", "method": {"name": "BLYP", "program": "dft", "in_general": "The crystal is relaxed with density functional theory in a plane-wave PAW code, using BLYP, a GGA functional, with spin. DFT starts from a learned potential's guess (PET-MAD or PET-OMat) where that lies near the starting structure, and from the starting structure too where the guess goes far. A few collinear magnetic orders are tried wherever a moment survives, and the relaxation keeps the starting symmetry unless such an order lowers it. All this is at 0 K, for perfectly ordered crystals, without zero-point energy, spin–orbit coupling, a Hubbard U or long-range dispersion forces."}, "values": {"volume_Å3_per_atom": 14.01, "density_g_per_cm3": 6.68, "formation_energy_eV_per_atom": -0.203, "band_gap_eV": 0.0, "magnetic_order": "none"}, "structure": {"cell": {"a": 4.821}, "sites": [["V", "6c", 0.25, 0, 0.5], ["Ge", "2a", 0, 0, 0]], "relaxed_in": "BLYP", "starting_structure": "a measured one from the Crystallography Open Database", "before_relaxation": {"space_group": "Pm-3n", "cell": {"a": 4.775}, "sites": [["V", "6c", 0.25, 0, 0.5], ["Ge", "2a", 0, 0, 0]]}}, "measured": ["Measured at an unlisted temperature: a = 4.775 Å (Soviet Physics - Solid State (New York) 20, 2090, 1978; COD 1538974). The relaxed volume is 2.9% larger."], "notes_on_the_results": {"notes": ["Relaxed V₃Ge: space group Pm-3n, 8 atoms in the primitive cell, 14.01 Å³ per atom, 6.68 g/cm³", "Neighbours: V has 10 V (2 at 2.41 and 8 at 2.95 Å) and 4 Ge at 2.69 Å. Ge has 12 V at 2.69 Å [icosahedron].", "Formation energy: −0.203 eV per atom, from bcc V (space group Im-3m) and Ge (space group Fd-3m).", "Magnetism: no moments. No lower state came from starting with parallel or opposed spins. The first, coarse run had moments, which died in the relaxation.", "Band gap (BLYP): none, so it is a metal. The density of states at the Fermi level, averaged over about 0.1 eV, is 1.92 per eV per atom."]}, "run_times": {"this_calculation": ["BLYP single point, 11 runs: from 3 s (8 atoms, 250 k-points, light settings) to 1.9 min (16 atoms, 250 k-points, spin-polarised, light settings) on 4 vCPUs (Intel Xeon), summing to 4.8 min.", "BLYP single point (16 atoms, 250 k-points, spin-polarised, light settings): 16 s on 16 vCPUs (AMD EPYC).", "BLYP relaxation, 2 runs (8 atoms, 500 k-points, spin-polarised, 5 steps): 51 s each on 4 vCPUs (Intel Xeon).", "BLYP single point with band energies (8 atoms, 500 k-points, bands at 85 k-points): 8 s on 4 vCPUs (Intel Xeon).", "Together these used 31 vCPU-minutes."]}}